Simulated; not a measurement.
{"formula": "LiPbPO4", "space_group": "Pna2_1", "property": "orbital make-up of the electronic states", "method": {"name": "r²SCAN, with Löwdin's projections of the states", "program": "our DFT code", "known_error": "In our tests on 61 crystals, our DFT code and VASP agreed within 0.05 eV on a centre and 1 point on a share nine times in ten, but another choice of orbitals often changes a share by 10 to 60% of itself, and typically moves a centre by 0.1 eV, or by 0.3 for an early metal's d and 0.7 for a metal's p."}, "notes": ["Our DFT code projects the states on free atoms' orbitals, made orthogonal by Löwdin's method, and our own script averages over energy, so counts and shares are approximate.", "A shell's centre is the mean energy of the middle 80% of its filled states, over all its element's atoms, and its marks are the means around their 10% and 90% points. Its count includes its share of the bonds, so a formally empty shell has one too.", "What a shell has below the lowest energy that is counted, as in the 2s bands of N, O and F, is left out, so its count can be short.", "Energies are from the valence-band top, and states are counted down to −12 eV, or −17 for Pb 6s. A shell may have gaps between its marks, so its centre is a mean and needn't be a level. Weight in a distant band can pull a mark far out, and the centre too.", "The shares of the highest filled and the lowest empty state are means over any states that are degenerate with them. Those within 0.3 eV can differ, since a flatter band nearby can outweigh that state.", "The rest of the states lies in shells that aren't named, such as most elements' outer s, or in no orbital, as between the atoms. Most metals' empty p shells aren't projected on, so their neighbours' counts and shares take in part of that weight.", "These states are calculated without spin–orbit coupling, which would split Pb 6p.", "The remaining notes are on the crystal's structure and ground state.", "The gap in r²SCAN is typically 20 to 30% too narrow, by our tests.", "With spin–orbit coupling a gap in r²SCAN is usually too narrow, so it needn't be nearer the real one than the gap without."], "caution": "The crystal's structure or ground state is in some doubt; see the notes after the results.", "structure": {"cell": {"a": 8.004, "b": 18.625, "c": 4.949}, "sites": [["Li", "4a", 0.01, 0.0567, 0.0025], ["Li", "4a", 0.1773, 0.6518, 0.5], ["Pb", "4a", 0.0306, 0.2281, 0.5367], ["Pb", "4a", 0.1752, 0.4463, 0.5552], ["P", "4a", 0.2111, 0.3205, 0.996], ["P", "4a", 0.2332, 0.0712, 0.4996], ["O", "4a", 0.053, 0.3529, 0.8617], ["O", "4a", 0.0845, 0.0328, 0.367], ["O", "4a", 0.1066, 0.5269, 0.9269], ["O", "4a", 0.1365, 0.8656, 0.4184], ["O", "4a", 0.1909, 0.3174, 0.3057], ["O", "4a", 0.2147, 0.0745, 0.8078], ["O", "4a", 0.2302, 0.243, 0.8833], ["O", "4a", 0.248, 0.6478, 0.8824]], "relaxed_in": "r²SCAN", "starting_structure": "a measured one from the Crystallography Open Database"}, "values": {"filled_shells": {"Pb 6s": {"electrons_per_atom": 1.9, "centre_eV": -5.09, "lower_mark_eV": -7.8, "upper_mark_eV": -0.5}, "Pb 6p": {"electrons_per_atom": 0.9, "centre_eV": -3.2, "lower_mark_eV": -6.0, "upper_mark_eV": -1.0}, "P 3p": {"electrons_per_atom": 1.0, "centre_eV": -4.96, "lower_mark_eV": -5.9, "upper_mark_eV": -3.3}, "O 2p": {"electrons_per_atom": 5.1, "centre_eV": -2.71, "lower_mark_eV": -6.0, "upper_mark_eV": -0.6}}, "shares_within_0.3_eV_of_the_valence_band_top_percent": {"O 2p": 79, "Pb 6s": 16, "Pb 6p": 3, "the rest": 2}, "shares_within_0.3_eV_of_the_conduction_band_bottom_percent": {"Pb 6p": 77, "O 2p": 7, "Pb 6s": 1, "P 3p": 1, "the rest": 16}, "shares_of_the_highest_filled_state_percent": {"O 2p": 76, "Pb 6s": 18, "Pb 6p": 4, "the rest": 2}, "shares_of_the_lowest_empty_state_percent": {"Pb 6p": 77, "O 2p": 6, "P 3p": 1, "the rest": 16}}, "ground_state": {"method": "r²SCAN", "program": "our DFT code", "energy_above_hull_meV_per_atom": 0, "magnetic_order": "none"}, "notes_on_the_results": {"notes": ["The remaining notes are on the crystal's structure and ground state.", "The ground state's band edges weren't searched for again with spin–orbit coupling, so its gap with that may be too wide."]}, "run_times": {"this_property": ["Our DFT code, r²SCAN single point with density of states (56 atoms, 45 k-points, 231-point k-mesh for the density of states): 3.5 min on 16 vCPUs (AMD EPYC)."]}}